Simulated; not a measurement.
{"fragment": "SiBrCl3", "formula": "SiBrCl3", "face": "ScSi(010)", "about": "Part of a network of reactions for the thermal atomic layer deposition of ScSi on itself. The slab was cut from the crystal at rev-vdW-DF2's lattice (a = 3.975, b = 9.870, c = 3.658 Å), and is 7.6 Å thick, with its lowest 50% of atoms held and Sc and Si outermost. In rev-vdW-DF2 it had the lowest surface energy of 26 endings of 9 low-index faces that aren't polar, each in its smallest cell, at chemical potentials midway between those of the film's equilibria with its two neighbouring solids. In rev-vdW-DF2's tests of this slab with Cl, CO and an adatom, a finer k-mesh than the energies' moved an energy of adsorption by up to 0.01 eV (0.6%), a wider cell (where the site was the same) by 0.007 eV (0.3%), and more held layers by 0.02 eV (1.1%), where the percentages are of those energies' mean size. Its low work function can bring the program's warning of density in the vacuum, but 7.5 Å more vacuum moved the energies of HN(CH₃)₂, CH₃ and Br by at most 0.001 eV (0.1% of their binding).", "method": "Plane-wave PAW DFT. rev-vdW-DF2 made the structures and vibrations, from starts that learned potentials proposed, and r²SCAN+rVV10, optB88-vdW and RPBE are single points on those structures. optB88-vdW is close kin to rev-vdW-DF2, so their agreement shows little, and RPBE has no dispersion, so it binds large fragments too weakly. A star marks what is adsorbed. Each fragment is alone in its cell on a clean face, where a film that grows is crowded and rough. Energies are electronic, with no zero-point energy unless they say so. The slab is Sc32Si32, with its lowest 32 atoms held, in a cell of 1.16 nm² by 27.5 Å, with a dipole correction. Its k-mesh is 2×2 shifted for structures and 3×3 for energies, which are extrapolated from a Gaussian smearing of 0.2 eV. Each energy had a search for lower electronic states. rev-vdW-DF2's also tested for a magnet, and the other methods have spin only where it found one. Free molecules and solids were relaxed in rev-vdW-DF2 too, in cells and meshes of their own, and each method has one cutoff for them and the slab. Atoms count as bonded within 1.22 times the sum of their covalent radii plus 0.1 Å, and hollows of different stacking aren't told apart. Wavenumbers are with the slab held still, so by the reduced mass the stretch of a bond to one of its atoms is too low, by up to about half where that atom is much the lighter.", "search": "The learned potential PET-MAD relaxed 112 starts, which were made by bringing the free molecule down onto the face, so a form that lies behind a barrier isn't among them. It then tried 96 changes to the lowest. Another learned potential relaxed 144 more starts. DFT relaxed 5 of the proposed structures.", "known_errors": ["Against 9 binding energies of H, O and small molecules on Ru, Rh and Ir, derived from measurements, the mean absolute error was 0.33 eV (29% of the mean size) in rev-vdW-DF2, 0.49 (43%) in r²SCAN+rVV10, 0.33 (29%) in optB88-vdW and 0.29 (25%) in RPBE. In rev-vdW-DF2, all of them were too strong. RPBE's error is mostly that of NH₃ and two alkanes, which it binds too weakly or not at all. In rev-vdW-DF2, 7 differences between them of over 0.2 eV (0.61 on average) were 25% off, and 100% had the right sign. So rev-vdW-DF2 missed our pass mark (0.2 eV and 25%, with differences under 50% off and 85% right in sign). Trends between faces are barely tested. No measured case had a halogen, a precursor or a large ligand, or was on Mo or a compound.", "A random 75 early fragments were searched again, about three times as hard and from another seed. In rev-vdW-DF2 that found a state over 0.1 eV lower (3% of a mean formation energy) in 6 of them, by at most 0.8 eV. The larger ones among them had had about 50 to 65 starts on PET-MAD, where later ones have 112."], "first_starts_that_became_something_else_on_PET-MAD": {"Br* + 3 Cl* + Si*": 20, "SiBrCl2* + Cl*": 20, "SiCl3* + Br*": 18, "SiCl2* + Br* + Cl*": 11, "others": 22}, "outcome": "No minimum was found in which it stays whole. In rev-vdW-DF2 the lowest of its starts relaxed to SiCl* + Br* + 2 Cl*.", "run_times": ["a search for a fragment's poses with the learned potential PET-MAD (69 atoms): 697 s on 16 vCPUs (Intel Xeon).", "relaxations with a learned potential, and not DFT (69 atoms): 20 s on one shared H100.", "rev-vdW-DF2 relaxation of a slab, 6 runs (64 to 69 atoms): 66 to 723 s each on 16 vCPUs (AMD EPYC, Intel Xeon).", "rev-vdW-DF2 single point on a slab, with a search for lower electronic states, 2 runs (64 atoms): 44 to 457 s each on 16 vCPUs (Intel Xeon).", "r²SCAN+rVV10 single point on a slab, with a search for lower electronic states (64 atoms): 309 s on 16 vCPUs (Intel Xeon).", "optB88-vdW single point on a slab, with a search for lower electronic states (64 atoms): 57 s on 16 vCPUs (Intel Xeon).", "RPBE single point on a slab, with a search for lower electronic states (64 atoms): 38 s on 16 vCPUs (AMD EPYC)."]}